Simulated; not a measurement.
{"formula": "C13H7ClN2O2", "space_group": "P-1", "property": "spin–orbit splittings at the band edges", "method": {"name": "r²SCAN with spin–orbit coupling", "program": "dft", "known_error": "In our tests on 11 semiconductors with no atom heavier than tellurium, r²SCAN's split-off energies were typically 5% under the measured ones (in Carrier and Wei, arXiv:cond-mat/0403409), while its gaps are usually too narrow, and its spin splittings have had only one test against measurement (Sakano et al., arXiv:1205.3005)."}, "notes": ["The bands, and so the gap, were made self-consistent with spin–orbit coupling, with no atom moved.", "The crystal has an inversion, which with time reversal keeps every level twofold, so no band's spins are split.", "Coordinates of k are in the reciprocal axes of the conventional cell.", "The remaining notes are on the crystal's structure and ground state.", "In a crystal of molecules, the gap in r²SCAN+rVV10 was typically 35 to 45% narrower than by G₀W₀ in our tests."], "structure": {"cell": {"a": 7.135, "b": 7.916, "c": 10.106, "alpha": 101.6, "beta": 98.23, "gamma": 107.25}, "sites": [["C", "2i", 0.1224, 0.2971, 0.475], ["C", "2i", 0.2331, 0.8665, 0.9127], ["C", "2i", 0.2381, 0.0238, 0.0067], ["C", "2i", 0.2353, 0.7101, 0.9556], ["C", "2i", 0.2425, 0.375, 0.6073], ["C", "2i", 0.2447, 0.0304, 0.1466], ["C", "2i", 0.2449, 0.7186, 0.0942], ["C", "2i", 0.2468, 0.5645, 0.4141], ["C", "2i", 0.2501, 0.8757, 0.1882], ["C", "2i", 0.2489, 0.5769, 0.1684], ["C", "2i", 0.2566, 0.84, 0.3263], ["C", "2i", 0.3671, 0.5566, 0.6437], ["C", "2i", 0.3706, 0.6545, 0.5445], ["H", "2i", 0.0231, 0.1559, 0.4457], ["H", "2i", 0.2231, 0.8637, 0.8042], ["H", "2i", 0.2338, 0.1438, 0.9722], ["H", "2i", 0.2268, 0.5852, 0.8835], ["H", "2i", 0.2404, 0.1511, 0.2173], ["H", "2i", 0.464, 0.6174, 0.7456], ["H", "2i", 0.47, 0.7944, 0.5655], ["O", "2i", 0.2664, 0.9422, 0.4357], ["O", "2i", 0.2578, 0.4265, 0.125], ["N", "2i", 0.1236, 0.392, 0.3801], ["N", "2i", 0.2481, 0.6558, 0.3076], ["Cl", "2i", 0.2384, 0.2446, 0.7264]], "relaxed_in": "r²SCAN+rVV10", "starting_structure": "a measured one from the Crystallography Open Database"}, "values": {"r²SCAN_gap_without_the_coupling_eV": 2.68, "r²SCAN_gap_with_the_coupling_eV": 2.68, "valence_top_at": "zone-boundary point k = (0, 0.5, −0.5)", "conduction_bottom_at": "zone-boundary point k = (0, 0.5, −0.5)", "valence_spin_splitting_meV": 0, "valence_spin_splitting_coefficient_α_eV_Å": 0, "conduction_spin_splitting_meV": 0, "conduction_spin_splitting_coefficient_α_eV_Å": 0}, "ground_state": {"method": "r²SCAN+rVV10", "program": "dft", "energy_above_hull_meV_per_atom": 290, "magnetic_order": "none"}, "notes_on_the_results": {"notes": ["Without the coupling, neither edge is a threefold level that lies clear of the other bands, so no split-off energy is given.", "The remaining notes are on the crystal's structure and ground state.", "Its volume ends 7% smaller than in the measured structure from which it began. The calculation leaves out thermal and zero-point expansion."]}, "run_times": {"this_property": ["r²SCAN single point, 2 runs (50 atoms): 6 s (24 k-points) and 20 s (96 k-points) on 16 vCPUs (AMD EPYC).", "r²SCAN single point with band energies, 2 runs (50 atoms, 24 k-points): 16 s (bands at 53 k-points) and 29 s (bands at 92 k-points) on 16 vCPUs (AMD EPYC).", "r²SCAN+SOC single point with band energies (50 atoms, 24 k-points, with a search for the band edges over many further k-points): 22 s on 16 vCPUs (AMD EPYC).", "Together these used 25 vCPU-minutes."]}}